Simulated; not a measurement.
{"formula": "Al2Si4O11", "space_group": "P-1", "property": "relaxed structure and formation energy", "method": {"name": "r²SCAN+rVV10", "program": "dft", "known_error": "On layered crystals in our tests, it missed measured formation enthalpies by 0.08 eV per atom and volumes by 1.9% on average. Its competing phases and elements may have used one too. Put on one zero, their energies agreed within 0.13 meV per atom in nine of ten, but about one magnetic run in fifty ended in another state."}, "notes": ["The hull is built from a list of measured and predicted phases of these elements, in the same method. Most of those were relaxed by a learned potential and then loosely by DFT, which in a few left the potential's cell as it was.", "A label such as Si1 counts that element's sites, in the structure's order.", "The formation energy is relative to fcc Al, diamond Si and O₂ molecules.", "Our list of phases has no other structure of this formula, so none was compared.", "The gap in r²SCAN+rVV10 is typically 20 to 30% too narrow, by our tests."], "structure": {"cell": {"a": 5.182, "b": 5.189, "c": 9.364, "alpha": 85.86, "beta": 79.27, "gamma": 61.36}, "sites": [["Al", "2i", 0.1879, 0.1873, -0.0002], ["Si", "2i", 0.2324, 0.5103, 0.7021], ["Si", "2i", 0.4129, 0.137, 0.2993], ["O", "1a", 0, 0, 0], ["O", "2i", 0.0613, 0.2812, 0.3687], ["O", "2i", 0.1163, 0.4895, 0.8749], ["O", "2i", 0.3998, 0.1813, 0.6319], ["O", "2i", 0.461, 0.6432, 0.6755], ["O", "2i", 0.449, 0.0757, 0.1259]], "relaxed_in": "r²SCAN+rVV10", "before_relaxation": {"source": "a measured one from the Crystallography Open Database", "space_group": "P-1", "cell": {"a": 5.192, "b": 5.194, "c": 9.499, "alpha": 85.95, "beta": 79.79, "gamma": 61.4}, "sites": [["Al", "2i", 0.201, 0.202, 0], ["Si", "2i", 0.211, 0.528, 0.714], ["Si", "2i", 0.439, 0.124, 0.286], ["O", "1a", 0, 0, 0], ["O", "2i", 0.085, 0.256, 0.355], ["O", "2i", 0.115, 0.516, 0.885], ["O", "2i", 0.369, 0.196, 0.645], ["O", "2i", 0.447, 0.65, 0.68], ["O", "2i", 0.48, 0.084, 0.115]]}}, "values": {"formation_energy_eV_per_atom": -3.098, "energy_above_hull_meV_per_atom": 56, "cohesive_energy_eV_per_atom": 6.52, "band_gap_eV": 4.84, "gap_is_direct": true, "least_direct_gap_eV": 4.84, "density_g_per_cm3": 2.62, "volume_Å3_per_atom": 12.77, "magnetic_order": "none", "dimensions_of_bonding": 2, "is_polar": false, "nearest_neighbours_Å": {"Si–O": 1.61, "Al–O": 1.67}, "neighbours": {"Al": "5 O (1 at 1.67, 2 at 1.82 and 2 at 1.93 Å) [distorted AlO₅ trigonal bipyramid]", "Si1 and Si2": "4 O at 1.61 to 1.64 Å [SiO₄ tetrahedron, angles 106 to 112°]", "O1": "2 Al at 1.67 Å (180° apart)", "O2 and O4": "2 Si at 1.62 Å (131 to 132° apart)", "O3 and O6": "1 Si at 1.63 to 1.64 Å and 2 Al at 1.82 to 1.93 Å", "O5": "2 Si at 1.61 Å (157° apart)"}, "shortest_distances_of_other_pairs_Å": {"Al–Al": 2.87, "Si–Si": 2.95, "Al–Si": 3.18}, "lowest_mixture_of_other_formulas": [{"formula": "SiO2", "space_group": "P3_221", "share_of_atoms": 0.529, "formation_energy_eV_per_atom": -3.055, "structure_is_from": "the Materials Project"}, {"formula": "Al2SiO5", "space_group": "P-1", "share_of_atoms": 0.471, "formation_energy_eV_per_atom": -3.265, "structure_is_from": "the Materials Project"}], "energy_above_that_mixture_meV_per_atom": 56}, "measured": ["Measured at an unlisted temperature: a = 5.192 Å, b = 5.194 Å, c = 9.499 Å, α = 85.95°, β = 79.79° and γ = 61.40° (Wardle and Brindley, American Mineralogist 57, 732, 1972; COD 9000277). The relaxed volume is 1.9% smaller. In the measured cell, the relaxed fractional coordinates put every atom within 0.20 Å of its measured place.", "Measured: volume 13.06 Å³/atom (diffraction)."], "notes_on_the_results": {"notes": ["DFT reaches this structure both by itself and after a learned potential has taken the relaxation's first steps. No distortion of lower symmetry was looked for, except any that an order of spins or orbitals brings, so the crystal may be unstable against one.", "Through its 5 O, Al shares edges with 2 Al, and corners with 1 Al (Al–O–Al 180°) and 4 Si. Through its 4 O, each Si shares corners with 2 Al and 3 Si (Si–O–Si 131 to 157°).", "The strongest bonds, judged by their lengths, form layers, and the shortest contact between those is O–O at 2.93 Å.", "No moments survive from a start with parallel spins.", "The band gap is direct, at Γ."]}, "run_times": {"relaxation_and_ground_state": ["r²SCAN+rVV10 single point, 2 runs (17 atoms, 60 k-points, spin-polarised): 17 to 19 s each on 4 vCPUs.", "r²SCAN+rVV10 relaxation, 3 runs (17 atoms): from 12 s (32 k-points, 5 steps) to 34 s (60 k-points, 8 steps) on 4 vCPUs, summing to 60 s.", "r²SCAN+rVV10 relaxation (17 atoms, 196 k-points, 2 steps): 8 s on 16 vCPUs (AMD EPYC).", "r²SCAN+rVV10 single point with band energies (17 atoms, 60 k-points, bands at 132 k-points): 3 s on one H100 GPU.", "r²SCAN+rVV10 single point with band energies (17 atoms, 60 k-points, bands at 7 k-points): 7 s on 4 vCPUs (AMD EPYC 9R45).", "Together these used 9.0 vCPU-minutes and 3 s of an H100."]}}